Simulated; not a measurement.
{"formula": "SrCo2Si2", "space_group": "I4/mmm", "property": "surface energy and work function", "of": {"face": "(1 0 1)", "termination": "Si, with Co at 0.37 Å beneath it as cut"}, "method": {"name": "r²SCAN on a slab", "program": "dft", "known_error": "In our r²SCAN tests, work functions were 0.2 eV too low on average and up to 0.7 (37 faces of 16 crystals), and five elements' mean surface energies within 21% of measurement; compounds' are untested."}, "notes": ["Those differ slightly, which adds to the error of any difference between the runs, and can by itself fail a check.", "The slab has no spin, so any moment that Co would take up at the face is left out.", "The surface stress is rough: in our test on one face of a metal, it went from 0.8 to 1.9 N/m with the mesh and the thickness.", "The cut breaks 17.8 Sr–Si (3.20 Å), 8.9 Co–Co (2.76 Å), 8.9 Co–Si (2.24 Å) and 8.9 Sr–Co (3.34 Å) bonds per nm², for the two new faces together.", "The slab is bare and stoichiometric. A learned potential (PET-OMat) chose its cut and starting positions, from which r²SCAN relaxed it. A reconstruction may have been missed, and no other thickness was tried."], "structure": {"cell": {"a": 3.906, "c": 10.832}, "sites": [["Sr", "2a", 0, 0, 0], ["Co", "4d", 0, 0.5, 0.25], ["Si", "4e", 0, 0, 0.3516]], "relaxed_in": "r²SCAN", "starting_structure": "a calculated one from the Materials Project", "slab": {"atoms": 20, "thickness_A": 14.7, "surface_cell": {"a": 3.91, "b": 6.08, "gamma": 108.7}}}, "values": {"surface_energy_J_per_m2": 1.62, "work_function_eV": 4.32, "tensile_surface_stress_averaged_over_directions_N_per_m": -0.1, "outer_atoms_move_out_from_slab_middle_A": {"Si": 0.01}}, "ground_state": {"method": "r²SCAN", "program": "dft", "energy_above_hull_meV_per_atom": 0, "magnetic_order": "none"}, "run_times": {"this_property": ["The learned potential PET-OMat, first guess at the structure, which DFT may not use (5 atoms): 8 s on 4 vCPUs (AMD EPYC).", "The learned potential PET-OMat, screening and relaxations of candidate slabs, 3 runs (at most 112 atoms): from 44 s (1 face) to 3.0 min (12 faces) on 16 vCPUs (AMD EPYC), summing to 4.5 min.", "r²SCAN relaxation in a fixed cell, 4 runs (cell with vacuum): from 15 s (15 atoms, 100 k-points, 4 steps) to 54 s (30 atoms, 49 k-points, 5 steps) on 16 vCPUs (AMD EPYC), summing to 2.5 min.", "r²SCAN single point, 4 runs: from 30 s (5 atoms, 2,352 k-points) to 59 s (5 atoms, 2,450 k-points) on 4 vCPUs (AMD EPYC), summing to 3.0 min.", "r²SCAN single point, 3 runs: from 22 s (10 atoms, 1,200 k-points) to 2.1 min (30 atoms, 98 k-points, cell with vacuum) on 16 vCPUs (AMD EPYC), summing to 3.0 min.", "r²SCAN single point (30 atoms, 100 k-points, cell with vacuum): 59 s on 16 vCPUs (AMD EPYC).", "Together these used 3.2 vCPU-hours.", "These runs were for 4 cuts of its faces together."]}}